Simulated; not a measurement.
{"formula": "MgZnCoF6", "space_group": "P-31c", "property": "electric field gradients and quadrupole couplings", "method": {"name": "r²SCAN+U (U = 2.3 eV on Co)", "program": "dft", "known_error": "In our tests on 74 crystals, none a known magnet or with a U, 83 quadrupole couplings lay typically 10% from the measured ones, but small ones can be far off, and in four salts with nearly degenerate d orbitals Fe's Mössbauer splittings were mostly 1.6 to 3 times too large."}, "notes": ["The gradients are for atoms at rest. Vzz is the tensor's principal value of largest size. A coupling is the size of eQVzz/h, for the isotope's tabulated quadrupole moment Q (Stone, IAEA, INDC(NDS)-0833, 2021).", "The gradients are those of the magnetic state, whose order, uneven filling of the orbitals or slight distortion can give a site a gradient or an asymmetry that the structure's symmetry forbids. Where it makes a site's atoms differ, the largest is given. An NQR line leaves out the hyperfine field of that order, which would split it.", "The remaining notes are on the crystal's structure and ground state.", "In our tests on five chlorides and bromides, the gap in r²SCAN with a U was up to 1.5 eV too narrow. We have tested no fluoride, whose gap may be several eV too narrow.", "r²SCAN+U can choose the wrong magnetic order, or give one to a crystal that really has none."], "caution": "The crystal's structure or ground state is in some doubt; see the notes after the results.", "structure": {"cell": {"a": 5.124, "c": 8.819}, "sites": [["Mg", "2b", 0, 0, 0], ["Zn", "2c", "1/3", "2/3", 0.25], ["Co", "2d", "2/3", "1/3", 0.25], ["F", "12i", -0.0023, 0.3256, 0.6274]], "relaxed_in": "r²SCAN+U (U = 2.3 eV on Co)", "starting_structure": "a calculated one from the Alexandria database"}, "values": {"sites": {"Mg": {"Vzz_1e21_V_per_m2": 0.186, "asymmetry": 0.0, "isotope": "25Mg", "quadrupole_coupling_size_MHz": 0.895, "highest_NQR_line_MHz": 0.268}, "Zn": {"Vzz_1e21_V_per_m2": 1.21, "asymmetry": 0.0, "isotope": "67Zn", "quadrupole_coupling_size_MHz": 3.56, "highest_NQR_line_MHz": 1.07}, "Co": {"Vzz_1e21_V_per_m2": 9.89, "asymmetry": 0.0, "Vzz_axis": "along c", "isotope": "59Co", "quadrupole_coupling_size_MHz": 100, "highest_NQR_line_MHz": 21.5}, "F": {"Vzz_1e21_V_per_m2": -7.45, "asymmetry": 0.42}}}, "ground_state": {"method": "r²SCAN+U", "program": "dft", "energy_above_hull_meV_per_atom": 34, "magnetic_order": "ferromagnetic", "kind_of_order_is_decided_in_this_method": false}, "notes_on_the_results": {"notes": ["By Löwdin's projections, Co's d orbitals hold 7.19 electrons, and dxy + dx²−y² − (dxz + dyz)/2 − dz² is +0.33, with z along the axis of Vzz. These counts move charge from anions to cations, so they compare only between sites with like neighbours, and to about 0.03 electron. A positive imbalance makes Vzz more positive, but uneven p orbitals, which aren't counted, often outweigh it.", "The remaining notes are on the crystal's structure and ground state.", "The magnetic order is undecided, since the lowest states are too close to rank with confidence.", "The electrons with a U may settle in several states, and this is the lowest that a search found in this cell."]}, "run_times": {"this_property": ["r²SCAN+U single point with electric field gradients (18 atoms, 320 k-points, spin-polarised): 25 s on 16 vCPUs (AMD EPYC).", "r²SCAN+U single point (18 atoms, 320 k-points, spin-polarised): 28 s on 16 vCPUs (AMD EPYC).", "Together these used 14 vCPU-minutes."]}}